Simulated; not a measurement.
{"formula": "Mg3MnPd4", "space_group": "P4/mmm", "property": "electric field gradients and quadrupole couplings", "method": {"name": "r²SCAN", "program": "our DFT code", "known_error": "In our tests on 74 crystals, none a known magnet or with a U, 83 quadrupole couplings lay typically 10% from the measured ones, but small ones can be far off, and in four salts with nearly degenerate d orbitals Fe's Mössbauer splittings were mostly 1.6 to 3 times too large."}, "notes": ["The gradients are for atoms at rest. Vzz is the tensor's principal value of largest size. A coupling is the size of eQVzz/h, for the isotope's tabulated quadrupole moment Q (Stone, IAEA, INDC(NDS)-0833, 2021). A site's number counts its element's sites in the structure's order.", "The gradient at Pd is what is left of large parts that cancel. In our repeats of gradients over 0.3 × 10²¹ V/m² that passed our other checks, our DFT code's and VASP's sizes differed by over a quarter at 3 of 36 sites of Pd and 12 of 55 of Pt.", "The remaining notes are on the crystal's structure and ground state.", "r²SCAN can give a metal moments that are too large, or that the real one lacks, and can choose the wrong order."], "caution": "Some of these results are doubtful; see the notes after them.", "values": {"sites": {"Mg1": {"Vzz_1e21_V_per_m2": -0.44, "asymmetry": 0.1, "isotope": "25Mg", "quadrupole_coupling_size_MHz": 2.14, "highest_NQR_line_MHz": 0.639}, "Mg2": {"Vzz_1e21_V_per_m2": -0.4, "asymmetry": 0.03, "isotope": "25Mg", "quadrupole_coupling_size_MHz": 1.93, "highest_NQR_line_MHz": 0.578}, "Mg3": {"Vzz_1e21_V_per_m2": -0.5, "asymmetry": 0.04, "isotope": "25Mg", "quadrupole_coupling_size_MHz": 2.4, "highest_NQR_line_MHz": 0.72}, "Mn": {"Vzz_1e21_V_per_m2": -1.66, "asymmetry": 0.15, "Vzz_axis": "along c", "isotope": "55Mn", "quadrupole_coupling_size_MHz": 13.2, "highest_NQR_line_MHz": 3.95}, "Pd": {"Vzz_1e21_V_per_m2": 3.57, "asymmetry": 0.59, "isotope": "105Pd", "quadrupole_coupling_size_MHz": 57.0, "highest_NQR_line_MHz": 16.1}}}, "structure": {"cell": {"a": 4.279, "c": 6.772}, "sites": [["Mg", "1a", 0, 0, 0], ["Mg", "1b", 0, 0, 0.5], ["Mg", "1c", 0.5, 0.5, 0], ["Mn", "1d", 0.5, 0.5, 0.5], ["Pd", "4i", 0, 0.5, 0.2535]], "relaxed_in": "r²SCAN", "starting_structure": "a calculated one from the Alexandria database"}, "ground_state": {"method": "r²SCAN", "program": "our DFT code", "energy_above_hull_meV_per_atom": 17, "magnetic_order": "antiferromagnetic"}, "notes_on_the_results": {"notes": ["By Löwdin's projections, Mn's d orbitals hold 5.43 electrons, and dxy + dx²−y² − (dxz + dyz)/2 − dz² is −0.01, with z along the axis of Vzz. These counts move charge from anions to cations, so they compare only between sites with like neighbours, and to about 0.03 electron. A positive imbalance makes Vzz more positive, but uneven p orbitals, which aren't counted, often outweigh it.", "At Mg1, Mg2, Mg3 and Pd, a coarser mesh of k-points may change the gradient by up to a quarter, or by 0.04 × 10²¹ V/m² where it is small.", "The gradients are those of the magnetic state, whose order, uneven filling of the orbitals or slight distortion can give a site a gradient or an asymmetry that the structure's symmetry forbids. Where it makes a site's atoms differ, the largest is given. Vzz runs from +3.37 to +3.57 at Pd. An NQR line leaves out the hyperfine field of that order, which would split it."]}, "run_times": {"this_property": ["Our DFT code, r²SCAN single point with electric field gradients, 2 runs (16 atoms, spin-polarised): 26 s (360 k-points) and 51 s (792 k-points) on 16 vCPUs (AMD EPYC).", "Our DFT code, r²SCAN single point (16 atoms, 384 k-points, spin-polarised): 37 s on 16 vCPUs (AMD EPYC).", "Together these used 30 vCPU-minutes."]}}